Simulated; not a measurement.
{"material": "amorphous Sb₂Te₃", "nominal_atomic_percent": {"Sb": 40.0, "Te": 60.0}, "how_its_cells_were_made": "A learned potential (a NEP) cooled 6 melts of about 100 atoms (starting temperature 1200 K) at 2.1 to 6.3 K/ps, under 0.3 GPa, and another, PET-MAD, annealed them. VASP, in r²SCAN+rVV10 without spin, then relaxed each glass's atoms and volume at 0 K. The melts were cooled under a load, which was chosen to bring six trial glasses near their measured densities. So fast a quench leaves more disorder than a real glass has, and the composition may really crystallise or unmix.", "remarks": ["Some of these results are doubtful; see the notes after them."], "cell": "Number 3 of 5. One cell's values scatter about the glass's.", "atoms_in_the_cell": {"Sb": 40, "Te": 60}, "structure": {"method": "A learned potential's quench, last relaxed in r²SCAN+rVV10 by our DFT code.", "cubic_cell_side_angstrom": 15.29, "positions_angstrom": {"Sb": [[2.93, 9.12, 4.55], [10.96, 6.59, 8.46], [12.1, 10.06, 4.81], [8.81, 4.08, 13.4], [13.58, 1.32, 1.5], [3.79, 14.58, 3.43], [5.16, 2.27, 5.6], [1.63, 2.76, 9.33], [9.08, 7.41, 4.75], [6.38, 13.62, 7.18], [10.32, 3.29, 0.58], [7.29, 13.81, 14.44], [0.34, 12.31, 4.59], [8.91, 10.56, 7.34], [1.9, 14.76, 13.18], [12.54, 13.23, 7.35], [0.11, 3.44, 13.35], [5.91, 10.61, 10.24], [5.68, 11.64, 2.19], [3.72, 0.73, 9.61], [9.91, 10.18, 13.52], [15.01, 11.32, 11.9], [1.25, 1.77, 4.88], [1.7, 4.15, 1.67], [9.29, 13.26, 10.36], [14.13, 11.36, 0.66], [3.44, 10.62, 13.61], [8.77, 3.9, 4.59], [1.85, 8.84, 1.7], [11.77, 1.21, 10.54], [9.21, 4.29, 9.13], [5.62, 7.43, 13.36], [4.87, 5.05, 8.52], [0.17, 9.51, 14.17], [5.78, 3.7, 11.96], [5.16, 6.4, 2.59], [9.48, 7.15, 1.2], [12.97, 3.22, 6.58], [9.86, 14.82, 2.53], [13.18, 7.79, 13.56]], "Te": [[14.82, 8.52, 9.33], [10.06, 13.01, 13.24], [12.05, 10.46, 7.69], [4.14, 2.06, 2.88], [13.5, 4.86, 8.8], [0.13, 13.03, 7.73], [3.22, 4.7, 10.89], [0.99, 6.48, 7.8], [8.65, 9.97, 10.27], [2.53, 6.15, 3.62], [14.78, 3.77, 3.44], [4.34, 0.92, 12.42], [9.05, 0.77, 11.11], [7.99, 0.79, 0.78], [12.83, 2.48, 14.12], [1.51, 10.51, 7.9], [11.66, 6.58, 5.71], [7.91, 1.29, 5.11], [7.92, 4.37, 1.87], [14.91, 6.72, 11.48], [10.89, 4.2, 11.44], [3.17, 11.82, 5.48], [12.66, 12.69, 4.12], [6.51, 13.71, 3.99], [11.44, 9.43, 0.52], [11.34, 1.85, 3.4], [0.28, 0.71, 11.27], [8.26, 11.86, 0.96], [3.12, 8.24, 12.14], [6.2, 13.43, 10.21], [4.53, 13.51, 0.4], [12.0, 9.52, 11.66], [1.24, 1.63, 15.24], [14.29, 13.27, 13.79], [5.82, 8.52, 4.32], [5.23, 8.56, 0.65], [3.28, 15.12, 6.28], [14.52, 8.44, 2.71], [11.84, 14.47, 0.58], [1.47, 11.72, 1.82], [12.3, 13.56, 10.23], [0.55, 5.8, 15.0], [3.33, 7.97, 7.33], [11.81, 5.63, 1.31], [5.93, 2.3, 8.77], [2.63, 4.01, 6.78], [10.88, 1.77, 7.86], [6.22, 10.77, 13.1], [6.04, 10.82, 6.97], [9.31, 10.25, 4.26], [9.23, 13.58, 7.16], [5.07, 4.83, 14.44], [8.2, 7.64, 7.41], [6.25, 4.98, 5.47], [15.28, 9.35, 5.36], [0.5, 14.93, 3.09], [8.99, 6.88, 13.71], [2.46, 12.24, 11.44], [14.84, 1.17, 7.15], [7.06, 5.98, 10.5]]}}, "density": {"method": "The volume that VASP's r²SCAN+rVV10 gave after the learned potential's quench.", "known_error": "It was about 4% under the measured density in 32 chalcogenide glasses and films.", "g_per_cm3": 5.82}, "thermal_conductivity": {"method": "Calculated by the harmonic theory of Allen and Feldman, in r²SCAN+rVV10 without spin, by our plane-wave PAW DFT code. That relaxed the cell's atoms again at its volume, to 0.003 eV/Å, and found its force constants by perturbation theory, at 300 eV and Γ. They were interpolated to 4×4×4 wavevectors. The long-ranged forces of the Born charges are left out in this cell, where the filled and empty levels at that k-point, which may be a defect's, lie within 0.5 eV, and the levels there are smeared by 0.05 eV. A mode's diffusivity sums its couplings to the others by the heat flux, and we gave that sum's delta function a Gaussian's standard deviation of 0.26 meV, which is four spacings of the lower half of the modes. The modes have Bose–Einstein statistics, and the structure is frozen at every temperature. Anharmonicity, the long free paths of sound waves, any electrons' heat and a film's interfaces are left out.", "known_error": "It usually reads low, and it failed its check on changes. For about 35 chalcogenide glasses and films at room temperature, it gave a median of about 0.75 of the measured value, and 0.6 to 1.15 for eight in ten. Most bulk selenides read about 0.7, as did Ge₂Sb₂Te₅, the best-measured film, while one laboratory's films and two Te-rich glasses mostly read high. It followed the changes among bulk Ge–Ga–Se glasses, but among like tellurides it did worse than assuming none. Other temperatures are unchecked, and many such glasses soften or crystallise below 600 K.", "at_300_k_w_per_m_k": 0.157, "along_x_y_and_z_at_300_k_w_per_m_k": [0.159, 0.165, 0.149], "by_temperature_w_per_m_k": {"100 K": 0.146, "150 K": 0.153, "200 K": 0.156, "250 K": 0.157, "300 K": 0.157, "400 K": 0.158, "500 K": 0.159, "600 K": 0.159}}, "notes_on_the_results": {"remarks": ["5 of the 6 melts showed Bragg peaks at first, and ended amorphous only when cooled again, faster.", "1 of the 6 melts ended with crystallites or stacked layers, and is left out."]}, "run_times": ["r²SCAN+rVV10 relaxation, perturbation theory and Allen–Feldman sums in our DFT code (100 atoms): 3,452 s on 16 vCPUs (AMD EPYC)."]}